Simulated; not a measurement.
{"formula": "Ba2CuMgMo2F14", "space_group": "C2/c", "property": "relaxed structure and formation energy", "method": {"name": "r²SCAN+U (U = 2.7 eV on Mo)", "program": "dft", "known_error": "On oxides and halides with a U in our tests, it missed measured formation enthalpies by 0.03 eV per atom and volumes by 1% on average. Its competing phases and elements may have used any of our builds. Put on one zero, their energies agreed within 0.13 meV per atom in nine of ten, but about one magnetic run in fifty ended in another state."}, "notes": ["The energies of the metals with a U, and of O₂, F₂ and Cl₂, each have a shift that is fitted to measured formation enthalpies.", "In our tests on fluorides of Cr and Co, the method favoured the metal's higher valence by about 0.2 eV per metal atom, which bears on the energy above the hull.", "A label such as F1 counts that element's sites, in the structure's order.", "Our list of phases has no other structure of this formula, so none was compared.", "The relaxed crystal is itself among the listed phases, one from the Materials Project.", "The gap in r²SCAN+U may be too narrow, but a U on Mo or W can also open a gap in a crystal that is really a metal.", "r²SCAN+U can choose the wrong magnetic order, or give one to a crystal that really has none."], "caution": "Some of these results are doubtful; see the notes after them.", "values": {"formation_energy_eV_per_atom": -3.235, "energy_above_hull_meV_per_atom": 38, "band_gap_eV": 1.34, "gap_is_direct": true, "least_direct_gap_eV": 1.34, "density_g_per_cm3": 4.92, "volume_Å3_per_atom": 13.84, "magnetic_order": "ferrimagnetic", "kind_of_order_is_decided_in_this_method": false, "net_moment_μB_per_formula_unit": 5.0, "dimensions_of_bonding": 3, "is_polar": false, "nearest_neighbours_Å": {"Cu–F": 1.91, "Mg–F": 1.99, "Mo–F": 2.03, "Ba–F": 2.65}, "neighbours": {"Ba": "10 F at 2.65 to 2.96 Å [1 more F at 3.50 Å]", "Cu": "6 F (2 at 1.91, 2 at 1.93 and 2 at 2.41 Å) [CuF₆ octahedron, uneven bonds, angles 83 to 97°]", "Mg": "8 F (6 at 1.99 to 2.17 and 2 at 2.87 Å)", "Mo": "6 F at 2.03 to 2.09 Å [MoF₆ octahedron, angles 83 to 102°]", "F1 and F4": "1 Mg at 1.99 to 2.07 Å, 1 Mo at 2.07 to 2.09 Å and 1 Ba at 2.79 to 2.89 Å", "F2": "1 Cu at 1.91 Å, 1 Mg at 2.17 Å and 1 Ba at 2.65 Å", "F3": "1 Cu at 1.93 Å, 1 Mo at 2.09 Å (Cu–F–Mo 125°) and 1 Ba at 2.84 Å", "F5": "1 Mo at 2.06 Å, 1 Cu at 2.41 Å (Mo–F–Cu 113°) and 2 Ba at 2.76 and 2.83 Å", "F6": "1 Mo at 2.04 Å, 2 Ba at 2.66 and 2.83 Å and 1 Mg at 2.87 Å", "F7": "1 Mo at 2.03 Å and 2 Ba at 2.65 and 2.96 Å"}, "shortest_distances_of_other_pairs_Å": {"Mg–Mo": 3.48, "Cu–Mo": 3.56, "Ba–Mo": 3.64, "Cu–Mg": 3.74, "Ba–Cu": 3.82}, "lowest_mixture_of_other_formulas": [{"formula": "BaMoF6", "space_group": "P-1", "share_of_atoms": 0.8, "formation_energy_eV_per_atom": -3.37, "structure_is_by_analogy": true}, {"formula": "MgF2", "space_group": "P4_2/mnm", "share_of_atoms": 0.15, "formation_energy_eV_per_atom": -3.849, "structure_is_from": "the Materials Project"}, {"formula": "Cu", "share_of_atoms": 0.05}], "energy_above_that_mixture_meV_per_atom": 38}, "structure": {"cell": {"a": 14.247, "b": 5.208, "c": 14.923, "beta": 90.32}, "sites": [["Ba", "8f", 0.1816, 0.4161, 0.1215], ["Cu", "4a", 0, 0, 0], ["Mg", "4e", 0, 0.9465, 0.25], ["Mo", "8f", 0.1187, 0.4793, 0.3732], ["F", "8f", 0.0092, 0.3696, 0.6669], ["F", "8f", 0.0407, 0.0847, 0.1184], ["F", "8f", 0.0755, 0.3062, 0.4924], ["F", "8f", 0.1066, 0.1794, 0.2807], ["F", "8f", 0.1428, 0.2088, 0.9548], ["F", "8f", 0.1763, 0.3111, 0.7719], ["F", "8f", 0.2475, 0.1152, 0.5917]], "relaxed_in": "r²SCAN+U (U = 2.7 eV on Mo)", "before_relaxation": {"source": "a calculated one from the Materials Project", "space_group": "C2/c", "cell": {"a": 14.415, "b": 5.305, "c": 15.215, "beta": 90.86}, "sites": [["Ba", "8f", 0.182, 0.4108, 0.1238], ["Cu", "4a", 0, 0, 0], ["Mg", "4e", 0, 0.9381, 0.25], ["Mo", "8f", 0.1189, 0.4752, 0.3734], ["F", "8f", 0.0108, 0.3744, 0.6664], ["F", "8f", 0.0386, 0.0842, 0.1185], ["F", "8f", 0.0788, 0.3006, 0.4929], ["F", "8f", 0.1068, 0.1782, 0.2796], ["F", "8f", 0.1452, 0.2172, 0.957], ["F", "8f", 0.1736, 0.3052, 0.7721], ["F", "8f", 0.2445, 0.1207, 0.5966]]}}, "notes_on_the_results": {"notes": ["DFT reaches this structure both by itself and after a learned potential has taken the relaxation's first steps. No distortion of lower symmetry was looked for, except any that an order of spins or orbitals brings, so the crystal may be unstable against one.", "The hull is built from a list of measured and predicted phases of these elements, in the same method. Most of those were relaxed by a learned potential and then loosely by DFT, which in a few left the potential's cell as it was. Where a further search of such a phase's structure and magnetic order ended lower and lowers the hull, that result counts.", "Through its 10 F, Ba shares a face with 1 Mo, edges with 1 Ba, 1 Cu, 2 Mg and 2 Mo, and corners with 4 Ba, 2 Cu, 1 Mg and 2 Mo. Through its 6 F, Cu shares edges with 2 Ba, and corners with 4 Ba, 2 Mg and 4 Mo. Through its 8 F, Mg shares edges with 4 Ba and 2 Mo, and corners with 2 Ba, 2 Cu and 2 Mo. Through its 6 F, Mo shares a face with 1 Ba, edges with 2 Ba and 1 Mg, and corners with 2 Ba, 2 Cu and 1 Mg.", "The formation energy is relative to bcc Ba, fcc Cu, hcp Mg, Mo's fitted energy and F₂'s fitted energy.", "The magnetic order is undecided, since the lowest states are too close to rank with confidence.", "Occupations of the d shells' natural orbitals, out of 1 for each spin, with U = 2.7 eV on Mo: Mo, majority 0.99, 0.98, 0.97, 0.24, 0.23 and minority 0.21, 0.20, 0.10, 0.09 × 2.", "The band gap is direct, at the zone-boundary point k = (1, 0, 0). Both edges of the gap belong to the majority spin. Here k is in the reciprocal axes of the conventional cell."]}, "run_times": {"relaxation_and_ground_state": ["The learned potential PET-MAD, first guess at the structure, which DFT may not use (40 atoms): 18 s on 4 vCPUs (AMD EPYC).", "r²SCAN+U single point, 28 runs: from 8 s (40 atoms, 24 k-points, light settings) to 2.3 min (80 atoms, 40 k-points, spin-polarised) on 16 vCPUs, summing to 19 min.", "r²SCAN+U search for the lowest filling of the orbitals (40 atoms, 5 k-points, spin-polarised, light settings): 8.3 min on 4 vCPUs (Intel Xeon).", "r²SCAN+U relaxation, 4 runs (spin-polarised): from 13 s (40 atoms, 12 k-points, 5 steps) to 3.5 min (40 atoms, 80 k-points, 10 steps) on 16 vCPUs, summing to 6.3 min.", "r²SCAN+U single point with band energies, 2 runs (40 atoms, 80 k-points, spin-polarised): 36 s (bands at 35 k-points) and 76 s (bands at 5 k-points) on 16 vCPUs.", "Together these used 7.7 vCPU-hours."]}}